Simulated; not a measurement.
{"formula": "Sc6Ge2Se3S", "space_group": "C2/m", "property": "Bader charges", "method": {"name": "r²SCAN, with Bader's analysis of the density", "program": "our DFT code", "known_error": "In our tests on over 100 crystals, our DFT code's and VASP's mean charges of an element differed by 0.01 e in the median, and by about 0.3 e at most, in perchlorates, where our DFT code's match a calculation with all the electrons."}, "notes": ["A Bader charge is not an oxidation state: in a salt it's usually smaller, and in an alloy it also counts how the atoms share the space.", "Our own script averages the atoms' charges, and gives any maximum of the density on a bond between two like atoms of a non-metal or metalloid to those atoms.", "Electrons between the atoms, as in an electride, count as an atom's unless the density has a maximum there."], "structure": {"cell": {"a": 16.846, "b": 3.836, "c": 7.746, "beta": 103.88}, "sites": [["Sc", "4i", 0.1633, 0, 0.5926], ["Sc", "4i", 0.1686, 0, 0.0753], ["Sc", "4i", 0.4947, 0, 0.26], ["Ge", "4i", 0.3335, 0, 0.1681], ["Se", "2a", 0, 0, 0], ["Se", "4i", 0.3351, 0, 0.665], ["S", "2c", 0, 0, 0.5]], "relaxed_in": "r²SCAN", "starting_structure": "a calculated one from the Alexandria database"}, "values": {"mean_charges_e": {"Sc": 1.63, "Ge": -1.92, "Se": -1.44, "S": -1.59}, "mean_basin_volumes_Å3": {"Sc": 11.3, "Ge": 29.9, "Se": 29.6, "S": 26.2}}, "ground_state": {"method": "r²SCAN", "program": "our DFT code", "energy_above_hull_meV_per_atom": 12, "magnetic_order": "none"}, "run_times": {"this_property": ["Our DFT code, r²SCAN single point with Bader charges (12 atoms, 392 k-points): 19 s on 16 vCPUs (AMD EPYC)."]}}